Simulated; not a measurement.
{"formula": "AgMn4Se8", "space_group": "F-43m", "property": "relaxed structure and formation energy", "method": {"name": "r²SCAN", "program": "dft", "known_error": "On magnetic metals in our tests, it missed measured formation enthalpies by 0.08 eV per atom and volumes by 2% on average. Its competing phases and elements may have used any of our builds. Put on one zero, their energies agreed within 0.13 meV per atom in nine of ten, but about one magnetic run in fifty ended in another state."}, "notes": ["A learned potential took the relaxation's first steps, and DFT finished it. No distortion of lower symmetry was looked for, except any that an order of spins or orbitals brings, so the crystal may be unstable against one.", "The hull is built from a list of measured and predicted phases of these elements, in the same method. Most of those were relaxed by a learned potential and then loosely by DFT, which in a few left the potential's cell as it was.", "In our tests the cohesive energies of 22 transition metals missed by 0.4 eV per atom on average, and a compound carries its elements' errors in proportion.", "The states at the Fermi level are averaged over about 0.1 eV.", "A label such as Se1 counts that element's sites, in the structure's order.", "The formation energy is relative to fcc Ag, antiferromagnetic δ-Mn (lower in r²SCAN than its usual form) and trigonal Se.", "Our list of phases has no other structure of this formula, so none was compared.", "Without a U, r²SCAN can turn an insulating sulfide or selenide with moments into a metal, as r²SCAN did GaV₄S₈ in our tests, though most such metals had no gap in HSE06 either.", "r²SCAN can give a metal moments that are too large, or that the real one lacks, and can choose the wrong order."], "structure": {"cell": {"a": 10.523}, "sites": [["Ag", "4a", 0, 0, 0], ["Mn", "16e", 0.3791, 0.3791, 0.3791], ["Se", "16e", 0.1388, 0.1388, 0.1388], ["Se", "16e", 0.6177, 0.6177, 0.6177]], "relaxed_in": "r²SCAN", "before_relaxation": {"source": "a calculated one from the Alexandria database", "space_group": "F-43m", "cell": {"a": 10.528}, "sites": [["Ag", "4a", 0, 0, 0], ["Mn", "16e", 0.3792, 0.3792, 0.3792], ["Se", "16e", 0.1397, 0.1397, 0.1397], ["Se", "16e", 0.6166, 0.6166, 0.6166]]}}, "values": {"formation_energy_eV_per_atom": -0.618, "energy_above_hull_meV_per_atom": 14, "cohesive_energy_eV_per_atom": 3.39, "band_gap_eV": 0.0, "states_at_fermi_level_per_eV_per_atom": 0.4, "unenhanced_sommerfeld_coefficient_mJ_per_K2_per_mol_of_atoms": 0.93, "density_g_per_cm3": 5.47, "volume_Å3_per_atom": 22.41, "magnetic_order": "ferromagnetic", "kind_of_order_is_decided_in_this_method": true, "net_moment_μB_per_formula_unit": 13.0, "dimensions_of_bonding": 3, "is_polar": false, "nearest_neighbours_Å": {"Mn–Se": 2.51, "Ag–Se": 2.53}, "neighbours": {"Ag": "4 Se at 2.53 Å [AgSe₄ tetrahedron]", "Mn": "6 Se (3 at 2.51 and 3 at 2.54 Å) [MnSe₆ octahedron, angles 81 to 95°]", "Se1": "1 Ag at 2.53 Å and 3 Mn at 2.54 Å", "Se2": "3 Mn at 2.51 Å"}, "shortest_distances_of_other_pairs_Å": {"Mn–Mn": 3.6}, "lowest_mixture_of_other_formulas": [{"formula": "MnSe2", "space_group": "P-3m1", "share_of_atoms": 0.808, "formation_energy_eV_per_atom": -0.675, "structure_is_by_analogy": true}, {"formula": "Ag2Se", "space_group": "P2_12_12_1", "share_of_atoms": 0.115, "formation_energy_eV_per_atom": -0.132, "structure_is_from": "the Materials Project"}, {"formula": "MnSe", "space_group": "F-43m", "share_of_atoms": 0.077, "formation_energy_eV_per_atom": -0.94, "structure_is_from": "the Materials Project"}], "energy_above_that_mixture_meV_per_atom": 14}, "notes_on_the_results": {"notes": ["Through its 4 Se, Ag shares corners with 12 Mn. Through its 6 Se, Mn shares edges with 6 Mn, and corners with 3 Ag.", "The MnSe₂ in the mixture lies 46 meV per atom below a measured form, which is in space group Pa-3 (COD 1010097).", "The MnSe in the mixture lies 40 meV per atom below its usual form, which is in space group Fm-3m (COD 1541251).", "The relaxed crystal is itself among the listed phases, one from Alexandria."]}, "run_times": {"relaxation_and_ground_state": ["The learned potential PET-OMat, first guess at the structure, which DFT may not use (13 atoms): 8 s on 4 vCPUs (Intel Xeon).", "r²SCAN single point, 9 runs (spin-polarised): from 12 s (13 atoms, 3×3×3 k-mesh) to 4.4 min (26 atoms, 64 k-points, light settings) on 4 vCPUs, summing to 12 min.", "r²SCAN single point, 2 runs (26 atoms, spin-polarised): 68 s (196 k-points) and 80 s (150 k-points) on 16 vCPUs.", "r²SCAN relaxation (13 atoms, 5×5×5 k-mesh, spin-polarised, 5 steps): 36 s on 4 vCPUs (AMD EPYC 9R45).", "r²SCAN relaxation (26 atoms, 64 k-points, spin-polarised, 5 steps): 57 s on 16 vCPUs (AMD EPYC).", "r²SCAN relaxation (26 atoms, 64 k-points, spin-polarised, 6 steps): 5 s on one H100 GPU.", "r²SCAN single point with band energies (13 atoms, 7×7×7 k-mesh, bands at 47 k-points, spin-polarised): 33 s on 16 vCPUs (Intel Xeon).", "r²SCAN single point with band energies (13 atoms, 7×7×7 k-mesh, bands at 2 k-points, spin-polarised): 43 s on 4 vCPUs (Intel Xeon 6975P-C).", "Together these used 2.0 vCPU-hours and 5 s of an H100."]}}